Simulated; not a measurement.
{"formula": "Bi7Nb3O18", "space_group": "P1", "property": "point defect", "of": {"defect": "interstitial O"}, "method": {"name": "HSE06 supercell at one k-point, with the atoms held where r²SCAN left them after a search in PBEsol, and corrected for its size", "program": "VASP 6.6.1, with our DFT code for the band gap and the permittivities, and pydefect 0.10.1 for the correction", "known_error": "This sort of defect wasn't checked systematically, but donors' levels deeper than 0.1 eV were 0.3 eV from measured ones on average, and anion vacancies' 0.5 eV."}, "notes": ["Charges from +2 to −2 were calculated, in a supercell of 112 atoms whose images lie 10.1 Å apart. There, at one mean-value k-point, away from Γ, VASP relaxed 16 defect structures with PBEsol, and then, with r²SCAN, the best at each charge that the defect held. A relaxation stops, often at its first step in the second functional, once it is predicted to gain under 4 meV more in the first or 8 meV in the second, and that gain is counted. One that runs out of steps may have up to 50 meV left. The size correction (after Kumagai and Oba) uses a static permittivity of 44 to 188 by axis.", "VASP then ran HSE06 on six of the defect's structures and on the perfect cell, with the atoms held. Those are the states that were stable in r²SCAN or might become so, and the hybrid hasn't tested any other charge. The valence-band top is the perfect cell's highest level, moved by r²SCAN's step from its k-point to the true top, and the gap of 3.3 eV is HSE06's by our DFT code. These values leave out spin–orbit coupling, which hardly changes the ground state's gap.", "Only its likeliest places were calculated, so a lower one may have been missed. Only the nearest neighbours are listed, so longer bonds may be left out.", "In such a compound of Bi and Nb, HSE06's gap may be too wide as well as too narrow, and the levels' depths err with it."], "caution": "Some of these results are doubtful; see the notes after them.", "values": {"host_band_gap_eV": 3.25, "stable_charges": null, "transition_levels": [{"charges": "+2/0", "above_valence_band_eV": null, "below_conduction_band_eV": null}, {"charges": "0/-2", "above_valence_band_eV": 1.03, "below_conduction_band_eV": 2.22}]}, "structure": {"cell": {"a": 6.668, "b": 7.623, "c": 16.656, "alpha": 103.24, "beta": 94.14, "gamma": 89.88}, "sites": [["Bi", "1a", 0, 0, 0], ["Bi", "1a", 0.0015, 0.4763, 0.9748], ["Bi", "1a", 0.1232, 0.5371, 0.6171], ["Bi", "1a", 0.1406, 0.034, 0.585], ["Bi", "1a", 0.2925, 0.9032, 0.7952], ["Bi", "1a", 0.3558, 0.3866, 0.7932], ["Bi", "1a", 0.4653, 0.7543, 0.0148], ["Bi", "1a", 0.4717, 0.2506, 0.0156], ["Bi", "1a", 0.6207, 0.8027, 0.6151], ["Bi", "1a", 0.6341, 0.2884, 0.5858], ["Bi", "1a", 0.6558, 0.0942, 0.1995], ["Bi", "1a", 0.7116, 0.5876, 0.1878], ["Bi", "1a", 0.9094, 0.7052, 0.4107], ["Bi", "1a", 0.9807, 0.2176, 0.4032], ["Nb", "1a", 0.1827, 0.8373, 0.1869], ["Nb", "1a", 0.1871, 0.3336, 0.1899], ["Nb", "1a", 0.4289, 0.4612, 0.4153], ["Nb", "1a", 0.4283, 0.9552, 0.409], ["Nb", "1a", 0.828, 0.6408, 0.7931], ["Nb", "1a", 0.832, 0.1337, 0.7889], ["O", "1a", 0.1171, 0.5028, 0.4337], ["O", "1a", 0.1224, 0.9274, 0.4429], ["O", "1a", 0.1278, 0.5774, 0.7581], ["O", "1a", 0.1327, 0.1736, 0.7752], ["O", "1a", 0.1322, 0.5953, 0.1989], ["O", "1a", 0.1592, 0.312, 0.0578], ["O", "1a", 0.1628, 0.7367, 0.0595], ["O", "1a", 0.2405, 0.0745, 0.1568], ["O", "1a", 0.2865, 0.8257, 0.6622], ["O", "1a", 0.3016, 0.9282, 0.2965], ["O", "1a", 0.3054, 0.9779, 0.9635], ["O", "1a", 0.3088, 0.3613, 0.2959], ["O", "1a", 0.3125, 0.4678, 0.9316], ["O", "1a", 0.3326, 0.3179, 0.644], ["O", "1a", 0.3511, 0.217, 0.4355], ["O", "1a", 0.4593, 0.9723, 0.5348], ["O", "1a", 0.4656, 0.6941, 0.39], ["O", "1a", 0.4696, 0.562, 0.5333], ["O", "1a", 0.4891, 0.3628, 0.1545], ["O", "1a", 0.4911, 0.7858, 0.1557], ["O", "1a", 0.5519, 0.0939, 0.8005], ["O", "1a", 0.5569, 0.6995, 0.7945], ["O", "1a", 0.6403, 0.0342, 0.0708], ["O", "1a", 0.6926, 1.0045, 0.3986], ["O", "1a", 0.6964, 0.3936, 0.3994], ["O", "1a", 0.7347, 0.5231, 0.0625], ["O", "1a", 0.7759, 0.1363, 0.6702], ["O", "1a", 0.7879, 0.5348, 0.6638], ["O", "1a", 0.8018, 0.4079, 0.8187], ["O", "1a", 0.8816, 0.7772, 0.5374], ["O", "1a", 0.8963, 0.8797, 0.7609], ["O", "1a", 0.9068, 0.1592, 0.9102], ["O", "1a", 0.9094, 0.8968, 0.1963], ["O", "1a", 0.9101, 0.2941, 0.2004], ["O", "1a", 0.9254, 0.7499, 0.9043], ["O", "1a", 0.9693, 0.2602, 0.5312]], "relaxed_in": "r²SCAN", "starting_structure": "a guess, made by putting other elements into another crystal's structure, and relaxing or resizing it with learned potentials"}, "ground_state": {"method": "r²SCAN", "program": "our DFT code", "energy_above_hull_meV_per_atom": 1, "magnetic_order": "none"}, "notes_on_the_results": {"notes": ["The study in r²SCAN has these doubts. At a charge of +2, but for the move of the valence-band top to HSE06's, holes are bound hardly more deeply than in the perfect crystal, if at all, and may lie on the host. So that charge isn't counted. Whether a charge more positive than 0 is stable isn't known, since that turns on an energy that this method can't give. The hybrid ran only on its structures, so a level beside a charge of +2 isn't settled here either.", "As the Fermi level rises through the gap, the defect's charge seems to go from +2 to 0, then −2. (+2/0) isn't settled, and came out 0.70 eV above the valence-band top and 2.56 eV below the conduction-band bottom. It takes more than one electron at once, but there the charge +1 lies 0.02 eV higher, so near that a negative U isn't shown. (0/−2) lies 1.03 eV above the valence-band top and 2.22 eV below the conduction-band bottom. It takes more than one electron at once (negative U), and there the charge −1 lies 0.25 eV higher.", "Counting from the valence-band top, the study from r²SCAN's energies, in the same gap, has (+2/0) at 0.79 eV; (0/−2) at 0.89 eV. Not all of that study's levels are settled.", "At a charge of −2, it has 1 Nb at 2.11 Å, 2 Bi at 2.22 to 2.39 Å and 1 O at 2.41 Å, and one O atom has moved 1.0 Å away from it. At a charge of 0, it has 1 O at 1.48 Å, and one O atom has moved 0.7 Å away from it. At a charge of +2, it has 1 O at 1.45 Å.", "At a charge of +1, HSE06 leaves a force of 1.4 eV/Å, net of any in the perfect cell, on an atom of a localised state that misses being stable by 0.02 eV, so that state might gain up to some tenths of an eV by relaxing.", "The remaining notes are on the crystal's structure and ground state.", "Without spin–orbit coupling, a wide gap in r²SCAN of an oxide of Bi is typically within about 10% of the measured edge of absorption."]}, "run_times": {"this_property": ["Our DFT code, r²SCAN single point (56 atoms, 12 k-points): 19 s on 16 vCPUs (AMD EPYC).", "Our DFT code, HSE06 single point with band energies (56 atoms, 12 k-points, bands at 2 k-points): 11 min on 32 vCPUs (AMD EPYC).", "Our DFT code, r²SCAN single point with band energies (56 atoms, 32 k-points, bands at 4 k-points): 67 s on 16 vCPUs (Intel Xeon).", "Our DFT code, r²SCAN DFPT Γ-point phonons, permittivity and Born charges with their ground state (56 atoms, 24 k-points, further k-points of its own for the field's response): 92 min on 16 vCPUs (AMD EPYC).", "pydefect, finite-size charge corrections, 27 runs: 2 to 6 s each on 4 vCPUs, summing to 86 s.", "Its runs, timed or not, include those on the perfect crystal, and the semilocal search for the defect's structures."]}}